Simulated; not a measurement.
{"formula": "PrGa", "space_group": "Cmcm", "property": "relaxed structure and formation energy", "method": {"name": "r²SCAN", "program": "our DFT code", "known_error": "On compounds of trivalent lanthanides with 4f in the core in our tests, it missed measured volumes by 1.5% and five formation enthalpies by 0.1 eV per atom on average. Its competing phases and elements may have used one too. Put on one zero, their energies agreed within 0.13 meV per atom in nine of ten, but about one magnetic run in fifty ended in another state."}, "notes": ["A learned potential took the relaxation's first steps, and DFT finished it. No distortion of lower symmetry was looked for, except any that an order of spins or orbitals brings, so the crystal may be unstable against one.", "The hull is built from a list of measured and predicted phases of these elements, in the same method. Most of those were relaxed by a learned potential and then loosely by DFT, which in a few left the potential's cell as it was.", "The states at the Fermi level are averaged over about 0.1 eV.", "The formation energy is relative to double hcp Pr and α-Ga.", "The relaxed crystal is itself among the listed phases, one from the Materials Project.", "Pr is calculated as trivalent, with its 4f electrons held in the core, so their moment and levels are left out. Its PAW file is pslibrary's, regenerated with an added f projector that was set by agreement with VASP.", "Holding 4f in the core leaves false steps in formation energy from one lanthanide to the next. The energy above the hull mostly cancels these steps. A frozen 4f shell overstates the lanthanides' contraction. In our r²SCAN tests against measured cells, insulators' volumes were typically 2% too large with Pr or Nd and 1 to 2% too small with Dy to Tm, against 0.5% too large with Y, La or Lu."], "caution": "Some of these results are doubtful; see the notes after them.", "structure": {"cell": {"a": 4.512, "b": 11.367, "c": 4.211}, "sites": [["Pr", "4c", 0, 0.1402, 0.25], ["Ga", "4c", 0, 0.4314, 0.25]], "relaxed_in": "r²SCAN", "before_relaxation": {"source": "a calculated one from the Materials Project", "space_group": "Cmcm", "cell": {"a": 4.523, "b": 11.339, "c": 4.203}, "sites": [["Pr", "4c", 0, 0.1389, 0.25], ["Ga", "4c", 0, 0.4311, 0.25]]}}, "values": {"formation_energy_eV_per_atom": -0.685, "energy_above_hull_meV_per_atom": 0, "band_gap_eV": 0.0, "states_at_fermi_level_per_eV_per_atom": 0.82, "unenhanced_sommerfeld_coefficient_mJ_per_K2_per_mol_of_atoms": 1.94, "density_g_per_cm3": 6.48, "volume_Å3_per_atom": 27.0, "magnetic_order_without_4f_moments": "ferromagnetic", "kind_of_order_is_decided_in_this_method": true, "net_moment_without_4f_moments_μB_per_formula_unit": 0.26, "dimensions_of_bonding": 3, "is_polar": false, "nearest_neighbours_Å": {"Ga–Ga": 2.62, "Pr–Ga": 3.19}, "neighbours": {"Pr": "7 Ga (4 at 3.19, 2 at 3.28 and 1 at 3.31 Å) and 6 Pr (2 at 3.82 and 4 at 3.97 Å)", "Ga": "2 Ga at 2.62 Å (107° apart) and 7 Pr (4 at 3.19, 2 at 3.28 and 1 at 3.31 Å)"}, "lowest_mixture_of_other_formulas": [{"formula": "Pr3Ga4", "space_group": "Immm", "share_of_atoms": 0.636, "formation_energy_eV_per_atom": -0.74, "structure_is_from": "OQMD"}, {"formula": "Pr5Ga3", "space_group": "P4/ncc", "share_of_atoms": 0.364, "formation_energy_eV_per_atom": -0.532, "structure_is_from": "the Materials Project"}], "energy_above_that_mixture_meV_per_atom": -20}, "measured": ["The measured magnetic order is ferromagnetic, at 4.5 K, by neutron diffraction, on a polycrystal (Zheng et al., Scientific Reports, 2015). The calculation holds the 4f electrons of Pr in the core, and so leaves out their moments.", "The measured Curie temperature is 36 K (quoted by Zheng et al., Scientific Reports, 2015). The calculation holds the 4f electrons of Pr in the core, and so leaves out their moments.", "A real order can be non-collinear, or repeat over a longer distance than any of the few arrangements that are calculated.", "Measured: volume 26.45 Å³/atom (diffraction)."], "notes_on_the_results": {"notes": ["Its only moments lie outside the 4f shells of Pr. The real crystal's order would be set by the 4f moments, which are left out.", "Learned potentials relaxed some other structures of this formula and put them higher, and DFT didn't calculate them, so one may still be lower. Of those with another symmetry than this one, the nearest are in space groups Pbcm and Pm-3m, and are estimated to lie about 85 and 90 meV per atom higher.", "DFT often gives a metal weak moments, outside its 4f shells, that the real one lacks, so this one's may not be real."]}, "run_times": {"relaxation_and_ground_state": ["The learned potential PET-OMat, first guess at the structure, which DFT may not use (4 atoms): 6 s on 4 vCPUs (AMD EPYC).", "Our DFT code, r²SCAN single point, 8 runs: from 6 s (4 atoms, 336 k-points, light settings) to 23 s (8 atoms, 168 k-points, spin-polarised, light settings) on 4 vCPUs (AMD EPYC), summing to 96 s.", "Our DFT code, r²SCAN single point, 2 runs (8 atoms, spin-polarised, light settings): 16 s (168 k-points) and 16 s (192 k-points) on 16 vCPUs (AMD EPYC).", "Our DFT code, r²SCAN relaxation, 3 runs (4 atoms): from 9 s (420 k-points, spin-polarised, 5 steps) to 27 s (1,944 k-points, spin-polarised, 3 steps) on 16 vCPUs (AMD EPYC), summing to 54 s.", "Our DFT code, r²SCAN single point with band energies (4 atoms, 1,944 k-points, bands at 304 k-points, spin-polarised): 27 s on 16 vCPUs (AMD EPYC).", "Together these used 37 vCPU-minutes."]}}